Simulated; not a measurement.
{"formula": "SnHBr3", "space_group": "P2_1/c", "property": "orbital make-up of the electronic states", "method": {"name": "r²SCAN+rVV10, with Löwdin's projections of the states", "program": "our DFT code", "known_error": "In our tests on 61 crystals, our DFT code and VASP agreed within 0.05 eV on a centre and 1 point on a share nine times in ten, but another choice of orbitals often changes a share by 10 to 60% of itself, and typically moves a centre by 0.1 eV, or by 0.3 for an early metal's d and 0.7 for a metal's p."}, "notes": ["Our DFT code projects the states on free atoms' orbitals, made orthogonal by Löwdin's method, and our own script averages over energy, so counts and shares are approximate.", "A shell's centre is the mean energy of the middle 80% of its filled states, over all its element's atoms, and its marks are the means around their 10% and 90% points. Its count includes its share of the bonds, so a formally empty shell has one too.", "Energies are from the valence-band top, and states are counted down to −12 eV, or −17 for Sn 5s, Sn 5p and Br 4p. A shell may have gaps between its marks, so its centre is a mean and needn't be a level. Weight in a distant band can pull a mark far out, and the centre too.", "The shares of the highest filled and the lowest empty state are means over any states that are degenerate with them. Those within 0.3 eV can differ, since a flatter band nearby can outweigh that state.", "The rest of the states lies in shells that aren't named, such as most elements' outer s, or in no orbital, as between the atoms.", "These states are calculated without spin–orbit coupling, which would split Br 4p and Sn 5p.", "The remaining notes are on the crystal's structure and ground state.", "The gap of a halide in r²SCAN+rVV10 is typically 25 to 35% too narrow, by our tests."], "caution": "The crystal's structure or ground state is in some doubt; see the notes after the results.", "structure": {"cell": {"a": 7.591, "b": 6.88, "c": 11.485, "beta": 106.15}, "sites": [["Sn", "4e", 0.104, 0.2374, 0.1006], ["H", "4e", 0.3964, 0.6748, 0.8795], ["Br", "4e", 0.0273, 0.1179, 0.3631], ["Br", "4e", 0.2472, 0.5922, 0.4662], ["Br", "4e", 0.5068, 0.0285, 0.6702]], "relaxed_in": "r²SCAN+rVV10", "starting_structure": "a calculated one from the Alexandria database"}, "values": {"filled_shells": {"Sn 5s": {"electrons_per_atom": 1.9, "centre_eV": -4.78, "lower_mark_eV": -7.2, "upper_mark_eV": -0.3}, "Sn 5p": {"electrons_per_atom": 1.5, "centre_eV": null, "lower_mark_eV": null, "upper_mark_eV": -1.2}, "H 1s": {"electrons_per_atom": 0.5, "centre_eV": -5.5, "lower_mark_eV": -5.8, "upper_mark_eV": -5.1}, "Br 4p": {"electrons_per_atom": 5.3, "centre_eV": -2.14, "lower_mark_eV": -4.9, "upper_mark_eV": -0.8}}, "shares_within_0.3_eV_of_the_valence_band_top_percent": {"Br 4p": 68, "Sn 5s": 25, "Sn 5p": 6, "the rest": 1}, "shares_within_0.3_eV_of_the_conduction_band_bottom_percent": {"Sn 5p": 74, "Br 4p": 12, "H 1s": 2, "Sn 5s": 1, "the rest": 11}, "shares_of_the_highest_filled_state_percent": {"Br 4p": 70, "Sn 5s": 24, "Sn 5p": 5, "the rest": 1}, "shares_of_the_lowest_empty_state_percent": {"Sn 5p": 79, "Br 4p": 8, "H 1s": 1, "the rest": 12}}, "ground_state": {"method": "r²SCAN+rVV10", "program": "our DFT code", "energy_above_hull_meV_per_atom": 47, "magnetic_order": "none"}, "notes_on_the_results": {"notes": ["Part of Sn 5p lies far down, among the s bands, which pull its lower mark down to −13.9 eV, and can pull its centre too, which comes out at −3.88 eV, so neither is given as a value.", "The remaining notes are on the crystal's structure and ground state.", "The crystal's relaxation moved far from the starting structure."]}, "run_times": {"this_property": ["Our DFT code, r²SCAN+rVV10 single point with density of states (20 atoms, 48 k-points, 320-point k-mesh for the density of states): 34 s on 16 vCPUs (AMD EPYC)."]}}